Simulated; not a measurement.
{"formula": "PbPtF6", "space_group": "R-3m", "property": "band gap under pressure", "method": {"name": "r²SCAN, from cells of slightly less and more volume with the shape and atoms relaxed, at 0 K", "program": "dft", "known_error": "In our tests of r²SCAN on nine mostly stiff crystals without moments, the gap's dE/d ln V was on average 1.0 eV from the measured one and its dE/dP 7 meV per GPa, though a soft crystal's error per GPa can be many times that."}, "notes": ["The slopes leave out spin–orbit coupling, which can change them.", "The remaining notes are on the crystal's structure and ground state.", "A real form can lie above another if it is made at high pressure or temperature. DFT can also misrank two forms, as r²SCAN puts rutile above anatase, and hcp Co above bcc.", "In our tests on compounds of Rh, Ir, Pd, Pt or Au with oxygen or a halogen, the gap in r²SCAN was typically 30 to 50% narrower than HSE06's, which may itself be too wide.", "With spin–orbit coupling a gap in r²SCAN is usually too narrow, so it needn't be nearer the real one than the gap without."], "caution": "Some of these results are doubtful; see the notes after them.", "values": {"gap_slope_with_pressure_meV_per_GPa": -11.5, "gap_slope_with_log_volume_eV": 0.77, "least_direct_gap_slope_with_log_volume_eV": -1.18, "hydrostatic_bulk_modulus_GPa": 66.9}, "structure": {"cell": {"a": 7.294, "c": 7.094}, "sites": [["Pb", "3a", 0, 0, 0], ["Pt", "3b", 0, 0, 0.5], ["F", "18h", 0.1184, 0.8816, 0.6743]], "relaxed_in": "r²SCAN", "starting_structure": "a calculated one from the Materials Project"}, "ground_state": {"method": "r²SCAN", "program": "dft", "energy_above_hull_meV_per_atom": 9, "band_gap_eV": 2.43, "band_gap_with_spin_orbit_eV": 2.12, "magnetic_order": "none"}, "notes_on_the_results": {"notes": ["With 2% less and more volume (steps of 0.02 in ln V), and the shape and atoms relaxed, the pressure changes by +1.43 and −1.24 GPa, which is a bulk modulus of 66.9 GPa. Each 1% of volume changes a by 0.42% and c by 0.16%.", "The r²SCAN gap changes by −17 meV when squeezed and by +14 meV when stretched, so dE/d ln V is 0.77 eV and dE/dP is −11.5 meV per GPa.", "The least direct gap changes by +25 meV when squeezed and by −23 meV when stretched, so its dE/d ln V is −1.18 eV and its dE/dP is 17.7 meV per GPa.", "A slope of under 1 eV in the volume is within the method's error, so even its sign is unsure.", "The remaining notes are on the crystal's structure and ground state.", "The crystal lies 9 meV per atom above another structure of this formula, one from our own calculations in space group R-3."]}, "run_times": {"this_property": ["r²SCAN relaxation in a fixed cell, 5 runs (8 atoms, 325 k-points): from 9 s (1 step) to 14 s (3 steps) on 4 vCPUs (AMD EPYC), summing to 57 s.", "r²SCAN single point with band energies, 3 runs (8 atoms, 100 k-points, bands at 31 k-points): 7 to 8 s each on 4 vCPUs (AMD EPYC), summing to 22 s.", "Together these used 5.3 vCPU-minutes."]}}